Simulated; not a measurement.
{"material": "A free film of cubic (fluorite, Fm-3m) CeO2 with (111) faces, 6 layers of cations thick, in a 1×2 cell, at its crystal's own lattice, bare", "series": ["A free film of cubic (fluorite, Fm-3m) CeO2 with (111) faces, 6 layers of cations thick, at its crystal's own lattice, bare. What changes is the cell, in which a larger one allows more reconstructions."], "method": "Plane-wave PAW DFT in VASP 6.6.1, with static nuclei and a 600 eV cutoff, on a neutral periodic film of Ce48O96 with 14 Å of vacuum and a dipole correction. It was cut from the crystal's r²SCAN+rVV10 structure (indexed on a cell of 5.427, 5.427 and 5.427 Å at 90.0°, 90.0° and 90.0°), with a face of 7.675 × 15.349 Å at 60.0°. Energies are on a 1×1 k-mesh that is shifted off Γ. Levels are on a 2×1 one with Γ, which can miss a band's edge, and so are HSE06's energies, as differences from r²SCAN+rVV10's. One-shot HSE06 is HSE06's energy and levels on r²SCAN+rVV10's orbitals, without self-consistency. There is no vibrational energy, substrate or electrode. The learned potential PET-MAD, with an electrostatic term of ours, relaxed 442 arrangements of a face on 1 cut between the layers of cations, with the inside held, and then 14 whole films. With its steps, r²SCAN+rVV10 relaxed 1 structure. No larger cell was searched, and no other phase unless the film fell into it. Every atom was free, with no symmetry. The other functionals' values are single points on that structure and on its crystal's. By our own marks, a film keeps its phase if at most a twentieth of its middle layers' bonds break, as few are new, and as vectors they lie within 0.35 Å of the crystal's on average. A bond that moves by over 1.2 Å counts as broken.", "known_errors": ["r²SCAN+rVV10's bare surface energies, as means over Wulff shapes, against 17 measured on oxides, nearly all by calorimetry on powders: 28% off on average (our mark is 25%), and 7 are too large in size; the changes between them are 79% off (mark 50%), and 37 of 49 go the right way. This missed our marks. The measurements disagree too: monoclinic ZrO2 has 3.45 J/m² by its heat of solution (Radha et al., 2009), and 1.93 by that of adsorbing water (Drazin and Castro, 2015).", "r²SCAN+rVV10's shifts of the outer atoms, against 18 from diffraction on TiO2, Al2O3, MgO and ZnO: 64% off on average (our mark is 40%), and 12 are too large in size; 16 of 18 have the right sign. This missed our marks.", "The crystals' ionisation energies in HSE06, one-shot or self-consistent, against 9 from photoemission on oxides and GaN: 7% off on average (our mark is 10%), and 3 are too large in size; the changes between them are 71% off (mark 50%), and 24 of 27 go the right way. This missed our marks.", "A search with twice the effort, from another seed, found a lower form, by over 0.02 J/m², in 0 of 40 bare films that keep their phase. The largest gain was 0.00 J/m², or 0% of their mean surface energy.", "The records give the forms so found, but a film with no such start may have missed as much.", "In PBEsol, Quantum ESPRESSO's energies for each area differ from VASP's by 1.1% on average, in 82 of our bare films.", "On average over the 20 of our bare CeO2 films that had both, one-shot HSE06 differs from self-consistent HSE06 by 1.1% in the energy for each area, -0.05 eV (-0.7%) in the ionisation energy and +1.02 eV (+32.1%) in the gap."], "thickness_at_the_crystal's_density_nm": 1.88, "r²SCAN+rVV10_phase": "Of the 192 bonds that its middle has as cut, it has broken 0, and it has made 0 new. As vectors they lie 0.00 Å from the crystal's. The coordination there is 8.0. So it keeps its phase.", "energies": {"about": "The film's energy over that of its crystal, for the area of its two faces, so it's their mean.", "surface_energy_J_per_m2": {"r²SCAN+rVV10": 1.055, "r²SCAN": 0.842, "PBEsol": 0.826, "LDA": 1.019, "one-shot HSE06": 0.805, "spread_as_percent_of_the_main_value": 24}, "the_compound's_usual_phase": "cubic (fluorite, Fm-3m)", "the_film's_energy_over_that_phase's_crystal_meV_per_cation": {"r²SCAN+rVV10": 279.9, "r²SCAN": 223.4, "PBEsol": 219.2, "LDA": 270.2, "one-shot HSE06": 213.5}}, "r²SCAN+rVV10_stress": {"about": "The film's stress beyond its crystal's, as the mean of its two faces. It's positive where a face would shrink, and x is along the cell's first axis.", "surface_stress_N_per_m": {"xx": 3.59, "yy": 3.58, "xy": 0.0}}, "levels_eV": {"the_top's_vacuum_over_the_bottom's": {"r²SCAN+rVV10": 0.0, "r²SCAN": 0.0, "PBEsol": 0.0, "LDA": 0.0}, "about_the_edges": "Against the vacuum beside each face. The film's own edges are its last filled and first empty levels, wherever in the film they lie. The crystal's edges are those of the bulk, placed by the mean potential at the middle layers' cations, so they leave out surface states and confinement.", "the_film's_own_edges": {"r²SCAN+rVV10": {"top": {"ionisation_energy": 6.62, "electron_affinity": 4.48}, "bottom": {"ionisation_energy": 6.62, "electron_affinity": 4.48}, "gap": 2.13}, "one-shot HSE06": {"top": {"ionisation_energy": 7.17, "electron_affinity": 2.76}, "bottom": {"ionisation_energy": 7.17, "electron_affinity": 2.76}, "gap": 4.41}}, "the_crystal's_edges": {"r²SCAN+rVV10": {"top": {"ionisation_energy": 6.68, "electron_affinity": 4.5}, "bottom": {"ionisation_energy": 6.68, "electron_affinity": 4.5}, "gap": 2.18}, "one-shot HSE06": {"top": {"ionisation_energy": 7.22, "electron_affinity": 2.78}, "bottom": {"ionisation_energy": 7.22, "electron_affinity": 2.78}, "gap": 4.44}}}, "r²SCAN+rVV10_structure": {"about": "Coordinations are Hoppe's effective ones, with their weighted bond lengths. An anion's charge is Bader's, with its hydrogens'. A face's anions are those down to 1.2 Å under its outer layer of cations.", "space_group_within_0.05_A": "P-3m1", "its_cut_leaves_two_like_faces": true, "the_crystal": {"coordination": 8.0, "bond_A": 2.35, "bader_charge_e": 2.39, "anions": ["16 O on 4 cations at 2.35 Å, -1.19 e"]}, "layers_of_cations_from_the_top": {"coordination": [7.0, 8.0, 8.0, 8.0, 8.0, 7.0], "bond_A": [2.342, 2.348, 2.35, 2.35, 2.348, 2.342], "bader_charge_e": [2.37, 2.39, 2.39, 2.39, 2.39, 2.37]}, "spacings_between_them_A": [3.111, 3.135, 3.133, 3.135, 3.111], "their_changes_from_the_crystal's_percent": [-0.7, 0.0, 0.0, 0.0, -0.7], "each_face's_anions_and_any_foreign_ones_inside": {"top": ["8 O on 3 cations at 2.34 Å, -1.19 e", "8 O on 4 cations at 2.34 Å, -1.18 e"], "bottom": ["8 O on 3 cations at 2.34 Å, -1.19 e", "8 O on 4 cations at 2.34 Å, -1.18 e"]}, "cell_A": [[7.675, 0.0, 0.0], [7.675, 13.293, 0.0], [0.0, 0.0, 31.1]], "fractional_positions": {"O": "0.6683 0.8329 0.7756; 0.6683 0.3329 0.7756; 0.1683 0.8329 0.7756; 0.1683 0.0829 0.7756; 0.1683 0.3329 0.7756; 0.6683 0.5829 0.7756; 0.1683 0.5829 0.7756; 0.6683 0.0829 0.7756; 0.3350 0.1662 0.7258; 0.8350 0.9162 0.7258; 0.8350 0.6662 0.7258; 0.3350 0.9162 0.7258; 0.3350 0.4162 0.7258; 0.8350 0.4162 0.7258; 0.8350 0.1662 0.7258; 0.3350 0.6662 0.7258; 0.5016 0.9996 0.6768; 0.0016 0.9996 0.6768; 0.5016 0.2496 0.6768; 0.0016 0.4996 0.6768; 0.0016 0.2496 0.6768; 0.5016 0.7496 0.6768; 0.0016 0.7496 0.6768; 0.5016 0.4996 0.6768; 0.6682 0.0829 0.6260; 0.1682 0.3329 0.6260; 0.6682 0.8329 0.6260; 0.1682 0.0829 0.6260; 0.1682 0.8329 0.6260; 0.6682 0.3329 0.6260; 0.6682 0.5829 0.6260; 0.1682 0.5829 0.6260; 0.8347 0.9163 0.5755; 0.3347 0.1663 0.5755; 0.8347 0.1663 0.5755; 0.3347 0.9163 0.5755; 0.8347 0.4163 0.5755; 0.3347 0.4163 0.5755; 0.3347 0.6663 0.5755; 0.8347 0.6663 0.5755; 0.0013 0.2496 0.5252; 0.0013 0.4996 0.5252; 0.0013 0.7496 0.5252; 0.0013 0.9996 0.5252; 0.5013 0.2496 0.5252; 0.5013 0.9996 0.5252; 0.5013 0.7496 0.5252; 0.5013 0.4996 0.5252; 0.1679 0.0830 0.4748; 0.6679 0.3330 0.4748; 0.1679 0.3330 0.4748; 0.6679 0.0830 0.4748; 0.1679 0.5830 0.4748; 0.6679 0.8330 0.4748; 0.1679 0.8330 0.4748; 0.6679 0.5830 0.4748; 0.3345 0.1664 0.4245; 0.8345 0.1664 0.4245; 0.3345 0.6664 0.4245; 0.8345 0.4164 0.4245; 0.3345 0.4164 0.4245; 0.8345 0.9164 0.4245; 0.8345 0.6664 0.4245; 0.3345 0.9164 0.4245; 0.0010 0.4997 0.3740; 0.5010 0.4997 0.3740; 0.0010 0.2497 0.3740; 0.5010 0.2497 0.3740; 0.0010 0.9997 0.3740; 0.0010 0.7497 0.3740; 0.5010 0.7497 0.3740; 0.5010 0.9997 0.3740; 0.1676 0.3331 0.3232; 0.6676 0.3331 0.3232; 0.6676 0.5831 0.3232; 0.6676 0.0831 0.3232; 0.1676 0.5831 0.3232; 0.1676 0.0831 0.3232; 0.1676 0.8331 0.3232; 0.6676 0.8331 0.3232; 0.3343 0.4164 0.2742; 0.8343 0.4164 0.2742; 0.8343 0.1664 0.2742; 0.3343 0.1665 0.2742; 0.8343 0.6664 0.2742; 0.3343 0.9164 0.2742; 0.3343 0.6664 0.2742; 0.8343 0.9165 0.2742; 0.0009 0.2498 0.2244; 0.5009 0.4998 0.2244; 0.0009 0.7498 0.2244; 0.0009 0.4998 0.2244; 0.5009 0.2498 0.2244; 0.5009 0.9998 0.2244; 0.5009 0.7498 0.2244; 0.0009 0.9998 0.2244", "Ce": "0.5018 0.9995 0.7512; 0.0018 0.7495 0.7512; 0.0018 0.9995 0.7512; 0.0018 0.2495 0.7512; 0.0018 0.4995 0.7512; 0.5018 0.4995 0.7512; 0.5018 0.2495 0.7512; 0.5018 0.7495 0.7512; 0.3349 0.1662 0.6512; 0.8349 0.9162 0.6512; 0.8349 0.6662 0.6512; 0.3349 0.4162 0.6512; 0.8349 0.4162 0.6512; 0.3349 0.6662 0.6512; 0.3349 0.9162 0.6512; 0.8349 0.1662 0.6512; 0.6680 0.0830 0.5504; 0.1680 0.0830 0.5504; 0.1680 0.3330 0.5504; 0.6680 0.8330 0.5504; 0.1680 0.8330 0.5504; 0.6680 0.3330 0.5504; 0.6680 0.5830 0.5504; 0.1680 0.5830 0.5504; 0.5012 0.2497 0.4496; 0.0012 0.4997 0.4496; 0.5012 0.4997 0.4496; 0.0012 0.9997 0.4496; 0.0012 0.2497 0.4496; 0.5012 0.9997 0.4496; 0.0012 0.7497 0.4496; 0.5012 0.7497 0.4496; 0.3343 0.1664 0.3488; 0.3343 0.4164 0.3488; 0.8343 0.1664 0.3488; 0.8343 0.4164 0.3488; 0.3343 0.9164 0.3488; 0.8343 0.6664 0.3488; 0.3343 0.6664 0.3488; 0.8343 0.9164 0.3488; 0.6675 0.3332 0.2488; 0.6675 0.5832 0.2488; 0.1675 0.3332 0.2488; 0.1675 0.5832 0.2488; 0.6675 0.8332 0.2488; 0.6675 0.0832 0.2488; 0.1675 0.8332 0.2488; 0.1675 0.0832 0.2488"}}, "run_times": ["a crystal's r²SCAN+rVV10 relaxation in VASP, with steps from PET-MAD (12 atoms): 352 s on 16 vCPUs (AMD EPYC).", "a search of the faces with the learned potential PET-MAD, 4 runs (72 to 144 atoms): 351 to 791 s each on 16 vCPUs (AMD EPYC, Intel Xeon).", "a film's r²SCAN+rVV10 relaxation in VASP, with steps from PET-MAD (72 atoms): 1,569 s on 16 vCPUs (AMD EPYC).", "a film's r²SCAN+rVV10 relaxation in VASP, with steps from PET-MAD (144 atoms): 3,109 s on 32 vCPUs (Intel Xeon).", "a film's single points in VASP, in r²SCAN+rVV10, r²SCAN, PBEsol and the LDA, with Bader's charges by critic2 (144 atoms): 7,865 s on 32 vCPUs (Intel Xeon).", "a film's one-shot HSE06 single point in VASP, after one in r²SCAN+rVV10 (144 atoms): 6,113 s on 32 vCPUs (AMD EPYC).", "a crystal's single points in VASP, in r²SCAN+rVV10, r²SCAN, PBEsol and the LDA, with Bader's charges by critic2 (24 atoms): 555 s on 8 vCPUs (Intel Xeon).", "a crystal's one-shot HSE06 single point in VASP, after one in r²SCAN+rVV10 (24 atoms): 281 s on 16 vCPUs (AMD EPYC).", "a crystal's single points in VASP, in r²SCAN+rVV10, r²SCAN, PBEsol and the LDA, with Bader's charges by critic2 (12 atoms): 230 s on 16 vCPUs (AMD EPYC).", "a crystal's one-shot HSE06 single point in VASP, after one in r²SCAN+rVV10 (12 atoms): 158 s on 8 vCPUs (AMD EPYC)."]}